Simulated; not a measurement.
{"series": "In on Zn's site in different crystals, at a charge of +1, as a scatterer of heat", "what_changes": "the host, in order of its own conductivity", "about": "These values are gathered from the members' own records, and the series may have further members that aren't given here. A pair of members is compared in the methods that have both. The methods disagree on it if two put it in opposite orders, each by more than any stated margin, and it's otherwise too close to tell if one is within that margin. Signs are counted likewise. A percentage is null where the mean size is within the margin. Agreement between methods doesn't show that they're right.", "quantities": [{"quantity": "the thermal resistivity that 1e20 defects per cm³ add at 300 K, in m K/kW", "methods_and_checks": ["Each value is from VASP's force constants in that method, our T-matrix for one defect, and phono3py's Boltzmann equation, with our own sum over the three lowest branches. HSE06 and PBEsol take part of their force constants from r²SCAN, so the three aren't independent. Scattering by free carriers is left out, and for dopants that give them the measured added resistivity is typically four times r²SCAN's. For other impurities r²SCAN's is typically off by a factor of 1.6, either way. Both missed our pass mark of 1.5. Defects nearly always lower the conductivity, so the tally of signs says little here."], "members": [{"member": "ZnTe", "r²SCAN": 7.5, "HSE06": 7.0, "PBEsol": 8.65}, {"member": "ZnSe", "r²SCAN": 7.92, "HSE06": 7.91, "PBEsol": 6.94}, {"member": "ZnO", "r²SCAN": 7.38, "HSE06": 5.91, "PBEsol": 7.12}], "agreement": {"all methods": {"on_each_member's_sign": {"agree": 3, "disagree": 0}, "on_each_pair's_order": {"agree": 1, "disagree": 2}}, "HSE06 against r²SCAN": {"on_each_member's_sign": {"agree": 3, "disagree": 0}, "on_each_pair's_order": {"agree": 3, "disagree": 0}, "mean_difference": -0.66, "mean_absolute_difference_as_percent_of_the_mean_size": 8.7, "mean_absolute_difference_in_changes_between_members_as_percent_of_their_mean_size": 270.4}, "PBEsol against r²SCAN": {"on_each_member's_sign": {"agree": 3, "disagree": 0}, "on_each_pair's_order": {"agree": 1, "disagree": 2}, "mean_difference": -0.03, "mean_absolute_difference_as_percent_of_the_mean_size": 10.5, "mean_absolute_difference_in_changes_between_members_as_percent_of_their_mean_size": 394.4}}}, {"quantity": "the fall in the conductivity, as a mean over directions, at 300 K with 1e20 defects per cm³, in per cent", "methods_and_checks": ["Each value is from VASP's force constants in that method, our T-matrix for one defect, and phono3py's Boltzmann equation, with our own sum over the three lowest branches. HSE06 and PBEsol take part of their force constants from r²SCAN, so the three aren't independent. Scattering by free carriers is left out, and for dopants that give them the measured added resistivity is typically four times r²SCAN's. For other impurities r²SCAN's is typically off by a factor of 1.6, either way. Both missed our pass mark of 1.5. Defects nearly always lower the conductivity, so the tally of signs says little here."], "members": [{"member": "ZnTe", "r²SCAN": 12.0, "HSE06": 10.9, "PBEsol": 15.8}, {"member": "ZnSe", "r²SCAN": 12.9, "HSE06": 12.4, "PBEsol": 11.5}, {"member": "ZnO", "r²SCAN": 25.2, "HSE06": 23.4, "PBEsol": 23.8}], "agreement": {"margin": 1.0, "all methods": {"on_each_member's_sign": {"agree": 3, "disagree": 0}, "on_each_pair's_order": {"agree": 2, "disagree": 1}}, "HSE06 against r²SCAN": {"on_each_member's_sign": {"agree": 3, "disagree": 0}, "on_each_pair's_order": {"agree": 2, "disagree": 0, "too_close_to_tell": 1}, "mean_difference": -1.13, "mean_absolute_difference_as_percent_of_the_mean_size": 6.8, "mean_absolute_difference_in_changes_between_members_as_percent_of_their_mean_size": 9.8}, "PBEsol against r²SCAN": {"on_each_member's_sign": {"agree": 3, "disagree": 0}, "on_each_pair's_order": {"agree": 2, "disagree": 0, "too_close_to_tell": 1}, "mean_difference": 0.333, "mean_absolute_difference_as_percent_of_the_mean_size": 13.2, "mean_absolute_difference_in_changes_between_members_as_percent_of_their_mean_size": 39.4}}}, {"quantity": "the guest's mean stiffness against being moved alone, as a change in per cent from that of the atom that it replaces", "methods_and_checks": ["Each value is from VASP's force constants in that method, our T-matrix for one defect, and phono3py's Boltzmann equation, with our own sum over the three lowest branches. HSE06 and PBEsol take part of their force constants from r²SCAN, so the three aren't independent. Scattering by free carriers is left out, and for dopants that give them the measured added resistivity is typically four times r²SCAN's. For other impurities r²SCAN's is typically off by a factor of 1.6, either way. Both missed our pass mark of 1.5."], "members": [{"member": "ZnTe", "r²SCAN": 44.0, "HSE06": 48.0, "PBEsol": 36.0}, {"member": "ZnSe", "r²SCAN": 50.0, "HSE06": 54.0, "PBEsol": 42.0}, {"member": "ZnO", "r²SCAN": 67.0, "HSE06": 74.0, "PBEsol": 66.0}], "agreement": {"margin": 2.0, "all methods": {"on_each_member's_sign": {"agree": 3, "disagree": 0}, "on_each_pair's_order": {"agree": 3, "disagree": 0}}, "HSE06 against r²SCAN": {"on_each_member's_sign": {"agree": 3, "disagree": 0}, "on_each_pair's_order": {"agree": 3, "disagree": 0}, "mean_difference": 5.0, "mean_absolute_difference_as_percent_of_the_mean_size": 9.3, "mean_absolute_difference_in_changes_between_members_as_percent_of_their_mean_size": 13.0}, "PBEsol against r²SCAN": {"on_each_member's_sign": {"agree": 3, "disagree": 0}, "on_each_pair's_order": {"agree": 3, "disagree": 0}, "mean_difference": -5.67, "mean_absolute_difference_as_percent_of_the_mean_size": 10.6, "mean_absolute_difference_in_changes_between_members_as_percent_of_their_mean_size": 30.4}}}]}